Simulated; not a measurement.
{"formula": "Zr3V3C", "space_group": "Fd-3m", "property": "pair of antisites", "of": {"defect": "V and Zr on each other's sites", "charge": 0}, "method": {"name": "r²SCAN supercell, relaxed in a fixed cell", "program": "dft", "known_error": "It wasn't checked against measurement; in seven tests a larger cell changed it by up to 0.34 eV, and may change it by more where the two atoms aren't neighbours or leave their sites."}, "notes": ["Those differ slightly, which adds to the error of any difference between the runs, and can by itself fail a check.", "Two nearby atoms of unlike elements, from among V and Zr, were exchanged in an antiferromagnetic supercell of 56 atoms that repeats every 8.7 Å, and all atoms were relaxed in the fixed cell.", "An element's sites are numbered in the order in which the structure lists them.", "The remaining notes are on the crystal's structure and ground state.", "r²SCAN can give a metal moments that are too large, or that the real one lacks, and can choose the wrong order."], "caution": "The crystal's structure or ground state is in some doubt; see the notes after the results.", "structure": {"origin_choice": 2, "cell": {"a": 12.302}, "sites": [["Zr", "48f", 0.4359, 0.125, 0.125], ["V", "16c", 0, 0, 0], ["V", "32e", 0.2012, 0.2012, 0.2012], ["C", "16d", 0.5, 0.5, 0.5]], "relaxed_in": "r²SCAN", "starting_structure": "a calculated one from the Materials Project"}, "values": {"energy_to_exchange_two_nearby_atoms_eV": 1.17}, "ground_state": {"method": "r²SCAN", "program": "dft", "energy_above_hull_meV_per_atom": 87, "magnetic_order": "antiferromagnetic"}, "notes_on_the_results": {"notes": ["The cheapest pair is V2–Zr (3.15 Å), whose exchange takes 1.17 eV.", "The mean distance to the atoms that were nearest to each site goes from 2.63 to 2.77 Å with Zr on V2's site (6 V, which end at 2.65 to 2.90 Å) and from 2.32 to 2.13 Å with V on Zr's site (2 C).", "The exchanged atoms' moments: V −1.1 μB, against −1.1 on its own site. Each is counted in a sphere whose size follows the atom's shortest bond, so part of a change can come from that. It has a net moment of 0.33 μB.", "A learned potential (PET-OMat) gave DFT its first guesses, and found no other low minimum by pushing the atoms around this pair, leaving aside any in which it goes back. Also relaxed: V2–Zr (3.02 Å), at the same energy; V2–Zr (3.05 Å), 0.07 eV higher; V1–Zr (3.16 Å), 0.12 eV higher; V2–Zr (3.19 Å), 0.14 eV higher; V1–Zr (3.15 Å), 0.14 eV higher.", "The remaining notes are on the crystal's structure and ground state.", "In its magnetic order, a distortion strains the crystal by up to 0.7% and shifts atoms by up to 0.01 Å, which is averaged out in the structure that is given."]}, "run_times": {"this_property": ["The learned potential PET-OMat, relaxations of a supercell with an antisite pair (56 atoms, 6 defect positions): 23 s on 16 vCPUs (Intel Xeon).", "r²SCAN relaxation in a fixed cell, with its SCF unconverged, 3 runs (56 atoms, 3×3×3 k-mesh, spin-polarised): 21 to 33 min each on 16 vCPUs (AMD EPYC), summing to 79 min.", "r²SCAN relaxation in a fixed cell, 3 runs (56 atoms, 3×3×3 k-mesh, spin-polarised): from 2.5 h (8 steps) to 3.7 h (9 steps) on 32 vCPUs, summing to 8.8 h.", "r²SCAN relaxation in a fixed cell (56 atoms, 3×3×3 k-mesh, spin-polarised, 7 steps): 31 min on 16 vCPUs (AMD EPYC).", "r²SCAN single point, 15 runs (spin-polarised): from 33 s (28 atoms, 54 k-points) to 4.9 min (56 atoms, 3×3×3 k-mesh) on 16 vCPUs (AMD EPYC), summing to 47 min.", "r²SCAN single point, 3 runs (56 atoms, 150 k-points, spin-polarised): 8.9 to 10 min each on 32 vCPUs (AMD EPYC), summing to 29 min.", "r²SCAN single point, with its SCF unconverged, 2 runs (56 atoms, 3×3×3 k-mesh, spin-polarised): 19 to 23 min each on 16 vCPUs (AMD EPYC).", "r²SCAN single point, 2 runs (56 atoms, 3×3×3 k-mesh, spin-polarised): 26 to 45 min each on 32 vCPUs.", "r²SCAN single point, 7 runs (56 atoms, spin-polarised): from 9.0 min (3×3×3 k-mesh) to 2.4 h (150 k-points) on 16 vCPUs (AMD EPYC), summing to 8.8 h.", "r²SCAN relaxation in a fixed cell, 3 runs (56 atoms, 3×3×3 k-mesh, spin-polarised): from 4.6 min (7 steps) to 11 min (6 steps) on 16 vCPUs (AMD EPYC), summing to 20 min.", "Together these used 535 vCPU-hours.", "Its runs, timed or not, include those on the perfect crystal."]}}